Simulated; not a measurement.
{"material": "amorphous Nb₀.₆Y₀.₄O₁.₈N₀.₂ on 4H-SiC", "family": "amorphous insulators on GaN and silicon carbide", "design": {"channel": "4H-SiC", "host": "Nb", "guest": "Y", "share": 0.4, "nitrogen": 0.1}, "what": "one periodic stack of amorphous Nb₀.₆Y₀.₄O₁.₈N₀.₂ and 4H-SiC(0001), with two interfaces", "formula": "Nb19Y13C120H24N8O67Si120", "method": "Quenched from the melt with the learned potential PET-MAD, and partly relaxed in r²SCAN with the channel's inner planes held. The barriers use this stack's line-up, HSE06 edges for the channel, and dielectric-dependent PBE0 edges for the vibrating glass. The channel is two mirrored halves, whose backs are capped with hydrogen and face each other across a gap.", "check_against_measurements": {"summary": "Barriers for holes were compared with 18 photoemission values from three groups, mostly of simple oxides on GaN. A change of insulator within one group's values was 0.63 eV off, against 1.03 eV for predicting no change, but among the metal oxides alone it was hardly better than predicting no change. Barriers for electrons failed the same check (1.6 eV off, no better than no change), and oxynitrides, the interface's own dipole and the other properties are unchecked.", "properties": {"barrier for holes": {"bar": "missed, with an error in a change of 0.63 eV, where 0.5 was allowed and predicting no change gives 1.03", "least_change_taken_as_resolved": "0.65 eV"}}, "failed": {"barrier for electrons": "an error in a change of 1.63 eV, against a bar of 0.50 and 1.60 for predicting no change"}}, "known_limit": "Against 12 measured cases on GaN and SiC, ten of this method's conduction edges were within about 0.8 eV, as often high as low. MgO's was about 3 eV too low, and that of an oxide of Al and Ti 1.5 eV too high. So a change in the barrier for electrons between insulators was no better than predicting none.", "caveats": ["By our own rule, a cell is partly crystallised if its cations' strongest Bragg peak is over half a perfect crystal's. Glassy ones have 0.15 to 0.4 of it, and some lie between.", "The hybrid's gaps of these glasses can miss those of real films by about 2 eV either way. Silica's is 9.9 eV against a measured 8.9 (Afanas'ev and Stesmans, 2000), and MgO's barriers on GaN are 2.3 eV for holes and 0.1 for electrons, against a measured 1.2 and 2.8 (Supardan and colleagues, 2019)."], "quench_ps": 13.8, "partly_crystallised": false, "strongest_bragg_peak_of_the_cations": 0.355, "barriers_ev": {"electrons": -0.7, "holes": 2.179}, "r2scan_gap_at_one_k_point_ev": 1.308, "largest_force_left_ev_angstrom": 0.754, "structure_from_learned_potential": {"lattice_angstrom": [[9.228, 5.328, 0.0], [-9.228, 5.328, 0.0], [0.0, 0.0, 44.512]], "sites_fractional": [["Si", 0.9992, 0.5042, 0.6168], ["Si", 0.1675, 0.8366, 0.6135], ["Si", 0.9983, 0.9996, 0.6156], ["Si", 0.1665, 0.3311, 0.6194], ["Si", 0.3322, 0.6667, 0.6158], ["Si", 0.3339, 0.1709, 0.6144], ["Si", 0.499, 0.5021, 0.6181], ["Si", 0.6653, 0.8394, 0.616], ["Si", 0.5007, 0.0066, 0.6141], ["Si", 0.6632, 0.3321, 0.6151], ["Si", 0.8334, 0.6699, 0.6147], ["Si", 0.8343, 0.1701, 0.6175], ["C", 0.1668, 0.6674, 0.6017], ["C", 0.3333, 0.0035, 0.6006], ["C", 0.1655, 0.1683, 0.6019], ["C", 0.3312, 0.4996, 0.6032], ["C", 0.4971, 0.835, 0.6016], ["C", 0.5003, 0.338, 0.6013], ["C", 0.6655, 0.6704, 0.603], ["C", 0.8323, 0.0027, 0.602], ["C", 0.6687, 0.1691, 0.6009], ["C", 0.8317, 0.5009, 0.6019], ["C", 0.9996, 0.8343, 0.6004], ["C", 0.0025, 0.3371, 0.6036], ["Si", 0.1667, 0.6661, 0.5591], ["Si", 0.3333, 0.0008, 0.5585], ["Si", 0.1663, 0.1676, 0.5595], ["Si", 0.3324, 0.4993, 0.56], ["Si", 0.4994, 0.8333, 0.5591], ["Si", 0.5001, 0.3346, 0.5592], ["Si", 0.6661, 0.6672, 0.5598], ["Si", 0.8329, 0.0006, 0.5595], ["Si", 0.6674, 0.1671, 0.559], ["Si", 0.833, 0.4998, 0.5593], ["Si", 0.9998, 0.8336, 0.5586], ["Si", 0.0008, 0.334, 0.5603], ["C", 0.1667, 0.5, 0.5451], ["C", 0.3333, 0.8333, 0.5451], ["C", 0.1667, 1.0, 0.5451], ["C", 0.3333, 0.3333, 0.5451], ["C", 0.5, 0.6667, 0.5451], ["C", 0.5, 0.1667, 0.5451], ["C", 0.6667, 0.5, 0.5451], ["C", 0.8333, 0.8333, 0.5451], ["C", 0.6667, 1.0, 0.5451], ["C", 0.8333, 0.3333, 0.5451], ["C", 0.0, 0.6667, 0.5451], ["C", 0.0, 0.1667, 0.5451], ["Si", 0.1667, 0.5, 0.5025], ["Si", 0.3333, 0.8333, 0.5025], ["Si", 0.1667, 1.0, 0.5025], ["Si", 0.3333, 0.3333, 0.5025], ["Si", 0.5, 0.6667, 0.5025], ["Si", 0.5, 0.1667, 0.5025], ["Si", 0.6667, 0.5, 0.5025], ["Si", 0.8333, 0.8333, 0.5025], ["Si", 0.6667, 1.0, 0.5025], ["Si", 0.8333, 0.3333, 0.5025], ["Si", 0.0, 0.6667, 0.5025], ["Si", 0.0, 0.1667, 0.5025], ["C", 0.1667, 0.6667, 0.4884], ["C", 0.3333, 0.0, 0.4884], ["C", 0.1667, 0.1667, 0.4884], ["C", 0.3333, 0.5, 0.4884], ["C", 0.5, 0.8333, 0.4884], ["C", 0.5, 0.3333, 0.4884], ["C", 0.6667, 0.6667, 0.4884], ["C", 0.8333, 0.0, 0.4884], ["C", 0.6667, 0.1667, 0.4884], ["C", 0.8333, 0.5, 0.4884], ["C", 0.0, 0.8333, 0.4884], ["C", 0.0, 0.3333, 0.4884], ["Si", 0.1667, 0.6667, 0.4459], ["Si", 0.3333, 0.0, 0.4459], ["Si", 0.1667, 0.1667, 0.4459], ["Si", 0.3333, 0.5, 0.4459], ["Si", 0.5, 0.8333, 0.4459], ["Si", 0.5, 0.3333, 0.4459], ["Si", 0.6667, 0.6667, 0.4459], ["Si", 0.8333, 0.0, 0.4459], ["Si", 0.6667, 0.1667, 0.4459], ["Si", 0.8333, 0.5, 0.4459], ["Si", 0.0, 0.8333, 0.4459], ["Si", 0.0, 0.3333, 0.4459], ["C", 1.0, 0.5, 0.4319], ["C", 0.1667, 0.8333, 0.4319], ["C", 0.0, 0.0, 0.4319], ["C", 0.1667, 0.3333, 0.4319], ["C", 0.3333, 0.6667, 0.4319], ["C", 0.3333, 0.1667, 0.4319], ["C", 0.5, 0.5, 0.4319], ["C", 0.6667, 0.8333, 0.4319], ["C", 0.5, 1.0, 0.4319], ["C", 0.6667, 0.3333, 0.4319], ["C", 0.8333, 0.6667, 0.4319], ["C", 0.8333, 0.1667, 0.4319], ["Si", 1.0, 0.5, 0.3894], ["Si", 0.1667, 0.8333, 0.3894], ["Si", 0.0, 0.0, 0.3894], ["Si", 0.1667, 0.3333, 0.3894], ["Si", 0.3333, 0.6667, 0.3894], ["Si", 0.3333, 0.1667, 0.3894], ["Si", 0.5, 0.5, 0.3894], ["Si", 0.6667, 0.8333, 0.3894], ["Si", 0.5, 1.0, 0.3894], ["Si", 0.6667, 0.3333, 0.3894], ["Si", 0.8333, 0.6667, 0.3894], ["Si", 0.8333, 0.1667, 0.3894], ["C", 0.1667, 0.6667, 0.3752], ["C", 0.3333, 0.0, 0.3752], ["C", 0.1667, 0.1667, 0.3752], ["C", 0.3333, 0.5, 0.3752], ["C", 0.5, 0.8333, 0.3752], ["C", 0.5, 0.3333, 0.3752], ["C", 0.6667, 0.6667, 0.3752], ["C", 0.8333, 0.0, 0.3752], ["C", 0.6667, 0.1667, 0.3752], ["C", 0.8333, 0.5, 0.3752], ["C", 0.0, 0.8333, 0.3752], ["C", 0.0, 0.3333, 0.3752], ["H", 0.1667, 0.6667, 0.3512], ["H", 0.3333, 0.0, 0.3512], ["H", 0.1667, 0.1667, 0.3512], ["H", 0.3333, 0.5, 0.3512], ["H", 0.5, 0.8333, 0.3512], ["H", 0.5, 0.3333, 0.3512], ["H", 0.6667, 0.6667, 0.3512], ["H", 0.8333, 0.0, 0.3512], ["H", 0.6667, 0.1667, 0.3512], ["H", 0.8333, 0.5, 0.3512], ["H", 0.0, 0.8333, 0.3512], ["H", 0.0, 0.3333, 0.3512], ["Si", 0.0029, 0.5108, 0.9979], ["Si", 0.1664, 0.8382, 0.9993], ["Si", 0.0026, 0.0032, 0.0023], ["Si", 0.1629, 0.3337, 0.9989], ["Si", 0.3349, 0.6697, 0.9987], ["Si", 0.335, 0.17, 0.9986], ["Si", 0.4987, 0.5002, 0.0003], ["Si", 0.6664, 0.8369, 0.0016], ["Si", 0.5034, 0.0022, 0.9986], ["Si", 0.6671, 0.3361, 0.0002], ["Si", 0.8297, 0.6692, 0.9984], ["Si", 0.8347, 0.1715, 0.0001], ["C", 0.1683, 0.6717, 0.0133], ["C", 0.3353, 0.0026, 0.0129], ["C", 0.1686, 0.1707, 0.0141], ["C", 0.3303, 0.4998, 0.0132], ["C", 0.5002, 0.836, 0.0143], ["C", 0.5006, 0.334, 0.0143], ["C", 0.666, 0.6691, 0.0143], ["C", 0.8351, 0.0048, 0.0146], ["C", 0.6678, 0.1695, 0.014], ["C", 0.8338, 0.5045, 0.0128], ["C", 0.998, 0.8334, 0.0143], ["C", 0.0, 0.3402, 0.013], ["Si", 0.1669, 0.6675, 0.0559], ["Si", 0.3339, 0.0003, 0.0558], ["Si", 0.1676, 0.1679, 0.0565], ["Si", 0.3324, 0.4997, 0.0559], ["Si", 0.4996, 0.8337, 0.0564], ["Si", 0.5, 0.333, 0.0564], ["Si", 0.6668, 0.6669, 0.0565], ["Si", 0.8335, 0.001, 0.0569], ["Si", 0.6666, 0.167, 0.0564], ["Si", 0.8337, 0.5011, 0.0559], ["Si", 0.9994, 0.8327, 0.0566], ["Si", 0.0002, 0.3352, 0.056], ["C", 0.1667, 0.5, 0.0706], ["C", 0.3333, 0.8333, 0.0706], ["C", 0.1667, 1.0, 0.0706], ["C", 0.3333, 0.3333, 0.0706], ["C", 0.5, 0.6667, 0.0706], ["C", 0.5, 0.1667, 0.0706], ["C", 0.6667, 0.5, 0.0706], ["C", 0.8333, 0.8333, 0.0706], ["C", 0.6667, 1.0, 0.0706], ["C", 0.8333, 0.3333, 0.0706], ["C", 0.0, 0.6667, 0.0706], ["C", 0.0, 0.1667, 0.0706], ["Si", 0.1667, 0.5, 0.1131], ["Si", 0.3333, 0.8333, 0.1131], ["Si", 0.1667, 1.0, 0.1131], ["Si", 0.3333, 0.3333, 0.1131], ["Si", 0.5, 0.6667, 0.1131], ["Si", 0.5, 0.1667, 0.1131], ["Si", 0.6667, 0.5, 0.1131], ["Si", 0.8333, 0.8333, 0.1131], ["Si", 0.6667, 1.0, 0.1131], ["Si", 0.8333, 0.3333, 0.1131], ["Si", 0.0, 0.6667, 0.1131], ["Si", 0.0, 0.1667, 0.1131], ["C", 0.1667, 0.6667, 0.1273], ["C", 0.3333, 0.0, 0.1273], ["C", 0.1667, 0.1667, 0.1273], ["C", 0.3333, 0.5, 0.1273], ["C", 0.5, 0.8333, 0.1273], ["C", 0.5, 0.3333, 0.1273], ["C", 0.6667, 0.6667, 0.1273], ["C", 0.8333, 0.0, 0.1273], ["C", 0.6667, 0.1667, 0.1273], ["C", 0.8333, 0.5, 0.1273], ["C", 0.0, 0.8333, 0.1273], ["C", 0.0, 0.3333, 0.1273], ["Si", 0.1667, 0.6667, 0.1697], ["Si", 0.3333, 0.0, 0.1697], ["Si", 0.1667, 0.1667, 0.1697], ["Si", 0.3333, 0.5, 0.1697], ["Si", 0.5, 0.8333, 0.1697], ["Si", 0.5, 0.3333, 0.1697], ["Si", 0.6667, 0.6667, 0.1697], ["Si", 0.8333, 0.0, 0.1697], ["Si", 0.6667, 0.1667, 0.1697], ["Si", 0.8333, 0.5, 0.1697], ["Si", 0.0, 0.8333, 0.1697], ["Si", 0.0, 0.3333, 0.1697], ["C", 1.0, 0.5, 0.1837], ["C", 0.1667, 0.8333, 0.1837], ["C", 0.0, 0.0, 0.1837], ["C", 0.1667, 0.3333, 0.1837], ["C", 0.3333, 0.6667, 0.1837], ["C", 0.3333, 0.1667, 0.1837], ["C", 0.5, 0.5, 0.1837], ["C", 0.6667, 0.8333, 0.1837], ["C", 0.5, 1.0, 0.1837], ["C", 0.6667, 0.3333, 0.1837], ["C", 0.8333, 0.6667, 0.1837], ["C", 0.8333, 0.1667, 0.1837], ["Si", 1.0, 0.5, 0.2263], ["Si", 0.1667, 0.8333, 0.2263], ["Si", 0.0, 0.0, 0.2263], ["Si", 0.1667, 0.3333, 0.2263], ["Si", 0.3333, 0.6667, 0.2263], ["Si", 0.3333, 0.1667, 0.2263], ["Si", 0.5, 0.5, 0.2263], ["Si", 0.6667, 0.8333, 0.2263], ["Si", 0.5, 1.0, 0.2263], ["Si", 0.6667, 0.3333, 0.2263], ["Si", 0.8333, 0.6667, 0.2263], ["Si", 0.8333, 0.1667, 0.2263], ["C", 0.1667, 0.6667, 0.2404], ["C", 0.3333, 0.0, 0.2404], ["C", 0.1667, 0.1667, 0.2404], ["C", 0.3333, 0.5, 0.2404], ["C", 0.5, 0.8333, 0.2404], ["C", 0.5, 0.3333, 0.2404], ["C", 0.6667, 0.6667, 0.2404], ["C", 0.8333, 0.0, 0.2404], ["C", 0.6667, 0.1667, 0.2404], ["C", 0.8333, 0.5, 0.2404], ["C", 0.0, 0.8333, 0.2404], ["C", 0.0, 0.3333, 0.2404], ["H", 0.1667, 0.6667, 0.2645], ["H", 0.3333, 0.0, 0.2645], ["H", 0.1667, 0.1667, 0.2645], ["H", 0.3333, 0.5, 0.2645], ["H", 0.5, 0.8333, 0.2645], ["H", 0.5, 0.3333, 0.2645], ["H", 0.6667, 0.6667, 0.2645], ["H", 0.8333, 0.0, 0.2645], ["H", 0.6667, 0.1667, 0.2645], ["H", 0.8333, 0.5, 0.2645], ["H", 0.0, 0.8333, 0.2645], ["H", 0.0, 0.3333, 0.2645], ["O", 0.9953, 0.0578, 0.8474], ["O", 0.1454, 0.4983, 0.7702], ["Y", 0.3472, 0.2796, 0.7587], ["O", 0.3445, 0.6785, 0.9629], ["Y", 0.6873, 0.4978, 0.7354], ["O", 0.3438, 0.1551, 0.809], ["O", 0.673, 0.3357, 0.9625], ["O", 0.9117, 0.0103, 0.7279], ["O", 0.497, 0.031, 0.7724], ["O", 0.4538, 0.5596, 0.9122], ["O", 0.1324, 0.3122, 0.9619], ["Y", 0.9861, 0.2472, 0.7546], ["O", 0.1021, 0.2961, 0.8122], ["N", 0.6262, 0.7229, 0.8342], ["Y", 0.2769, 0.9244, 0.7986], ["O", 0.019, 0.4092, 0.7185], ["O", 0.8522, 0.6786, 0.6518], ["O", 0.9278, 0.0445, 0.7886], ["O", 0.4919, 0.5029, 0.6544], ["Nb", 0.241, 0.5082, 0.807], ["O", 0.0015, 0.9999, 0.9652], ["O", 0.3094, 0.1256, 0.7054], ["Nb", 0.5827, 0.9906, 0.7403], ["O", 0.3542, 0.7264, 0.812], ["O", 0.4756, 0.0024, 0.8376], ["O", 0.3451, 0.1742, 0.6509], ["Nb", 0.0068, 0.7095, 0.6772], ["O", 0.5813, 0.2881, 0.8515], ["O", 0.567, 0.3318, 0.7664], ["Nb", 0.597, 0.5414, 0.8445], ["N", 0.0056, 0.5684, 0.831], ["Nb", 0.4914, 0.1253, 0.8756], ["Y", 0.4823, 0.8018, 0.9276], ["Nb", 0.9141, 0.6298, 0.803], ["O", 0.7114, 0.5124, 0.8144], ["O", 0.2964, 0.0708, 0.8789], ["Nb", 0.0079, 0.4823, 0.8677], ["O", 0.9006, 0.2884, 0.8552], ["Y", 0.6175, 0.4851, 0.9285], ["Y", 0.8278, 0.8627, 0.8693], ["O", 0.8012, 0.7143, 0.7619], ["Y", 0.228, 0.1905, 0.8448], ["O", 0.7236, 0.9914, 0.8452], ["O", 0.5555, 0.2577, 0.9111], ["Nb", 0.0546, 0.6923, 0.9305], ["O", 0.3286, 0.1686, 0.9624], ["O", 0.5698, 0.0323, 0.9006], ["Y", 0.0908, 0.1054, 0.6909], ["Nb", 0.8394, 0.8502, 0.941], ["Nb", 0.6572, 0.1747, 0.9368], ["O", 0.3745, 0.4673, 0.7935], ["O", 0.8356, 0.18, 0.9626], ["Nb", 0.2882, 0.4569, 0.8904], ["O", 0.6782, 0.8474, 0.9645], ["O", 0.8387, 0.1817, 0.6537], ["O", 0.2267, 0.0226, 0.7576], ["Y", 0.1847, 0.0694, 0.9266], ["O", 0.7045, 0.8127, 0.9098], ["O", 0.5405, 0.8155, 0.712], ["Nb", 0.8244, 0.8971, 0.7612], ["O", 0.1703, 0.7164, 0.704], ["O", 0.9357, 0.5609, 0.8968], ["O", 0.151, 0.8427, 0.9625], ["O", 0.0386, 0.8273, 0.8075], ["O", 0.6516, 0.3151, 0.6517], ["O", 0.6231, 0.291, 0.7059], ["Nb", 0.4783, 0.1631, 0.6801], ["O", 0.9953, 0.9915, 0.6513], ["O", 0.8928, 0.5613, 0.7067], ["O", 0.9437, 0.0643, 0.9154], ["O", 0.1736, 0.3211, 0.6566], ["Nb", 0.488, 0.8508, 0.674], ["O", 0.6421, 0.8787, 0.7659], ["O", 0.4375, 0.757, 0.8754], ["O", 0.3424, 0.6739, 0.6547], ["Nb", 0.0653, 0.5828, 0.7396], ["O", 0.0112, 0.5397, 0.9608], ["Nb", 0.5143, 0.83, 0.8402], ["O", 0.1628, 0.8276, 0.6502], ["O", 0.5054, 0.4944, 0.9647], ["O", 0.6438, 0.85, 0.6529], ["N", 0.82, 0.6771, 0.9585], ["O", 0.1997, 0.506, 0.8528], ["Y", 0.8357, 0.3317, 0.685], ["O", 0.4752, 0.4617, 0.7244], ["O", 0.1133, 0.4534, 0.9066], ["O", 0.3938, 0.4236, 0.8545], ["Y", 0.345, 0.4736, 0.6898], ["O", 0.9934, 0.5225, 0.6538], ["N", 0.441, 0.9821, 0.7077], ["Y", 0.6031, 0.2348, 0.8038], ["O", 0.1738, 0.2761, 0.728], ["O", 0.8081, 0.2087, 0.7963], ["Nb", 0.0028, 0.2537, 0.9276], ["O", 0.7118, 0.5998, 0.8777], ["O", 0.224, 0.7551, 0.9128], ["Nb", 0.8937, 0.1508, 0.8267], ["O", 0.0595, 0.8767, 0.7037], ["N", 0.5284, 0.0139, 0.9599], ["O", 0.8411, 0.2629, 0.9127], ["N", 0.911, 0.5398, 0.7657], ["O", 0.9933, 0.8428, 0.9127], ["N", 0.2007, 0.2636, 0.8996], ["Nb", 0.2422, 0.9237, 0.7245], ["O", 0.2142, 0.7786, 0.7573], ["O", 0.7552, 0.1494, 0.7301], ["N", 0.4987, 0.016, 0.653]]}, "structure_after_r2scan": {"lattice_angstrom": [[9.228, 5.328, 0.0], [-9.228, 5.328, 0.0], [0.0, 0.0, 44.512]], "sites_fractional": [["Si", 0.9995, 0.5008, 0.6157], ["Si", 0.1671, 0.8333, 0.6136], ["Si", 0.9984, 0.9975, 0.6158], ["Si", 0.1684, 0.3299, 0.6196], ["Si", 0.3322, 0.6637, 0.6148], ["Si", 0.3337, 0.1676, 0.6152], ["Si", 0.5007, 0.5004, 0.6174], ["Si", 0.6672, 0.8368, 0.6156], ["Si", 0.5007, 0.0035, 0.614], ["Si", 0.6626, 0.3289, 0.6152], ["Si", 0.8341, 0.6676, 0.6148], ["Si", 0.8343, 0.1664, 0.6167], ["C", 0.167, 0.6653, 0.6014], ["C", 0.333, 0.001, 0.6009], ["C", 0.1663, 0.1662, 0.6024], ["C", 0.3324, 0.4975, 0.6028], ["C", 0.4982, 0.8328, 0.6015], ["C", 0.4997, 0.3346, 0.6016], ["C", 0.6669, 0.6684, 0.6028], ["C", 0.8331, 0.0003, 0.6017], ["C", 0.6686, 0.1668, 0.6008], ["C", 0.8313, 0.4982, 0.602], ["C", 1.0, 0.8324, 0.6006], ["C", 0.0031, 0.3344, 0.6034], ["Si", 0.1666, 0.6657, 0.5589], ["Si", 0.3331, 0.0005, 0.5587], ["Si", 0.1666, 0.1671, 0.5597], ["Si", 0.3324, 0.4986, 0.5598], ["Si", 0.4997, 0.8333, 0.5589], ["Si", 0.4997, 0.3337, 0.5593], ["Si", 0.6666, 0.667, 0.5596], ["Si", 0.8331, 0.0001, 0.5594], ["Si", 0.6672, 0.1666, 0.5589], ["Si", 0.8327, 0.4993, 0.5592], ["Si", 0.9999, 0.8334, 0.5588], ["Si", 0.0012, 0.3335, 0.5601], ["C", 0.1667, 0.5, 0.5451], ["C", 0.3333, 0.8333, 0.5451], ["C", 0.1667, 1.0, 0.5451], ["C", 0.3333, 0.3333, 0.5451], ["C", 0.5, 0.6667, 0.5451], ["C", 0.5, 0.1667, 0.5451], ["C", 0.6667, 0.5, 0.5451], ["C", 0.8333, 0.8333, 0.5451], ["C", 0.6667, 1.0, 0.5451], ["C", 0.8333, 0.3333, 0.5451], ["C", 0.0, 0.6667, 0.5451], ["C", 0.0, 0.1667, 0.5451], ["Si", 0.1667, 0.5, 0.5025], ["Si", 0.3333, 0.8333, 0.5025], ["Si", 0.1667, 1.0, 0.5025], ["Si", 0.3333, 0.3333, 0.5025], ["Si", 0.5, 0.6667, 0.5025], ["Si", 0.5, 0.1667, 0.5025], ["Si", 0.6667, 0.5, 0.5025], ["Si", 0.8333, 0.8333, 0.5025], ["Si", 0.6667, 1.0, 0.5025], ["Si", 0.8333, 0.3333, 0.5025], ["Si", 0.0, 0.6667, 0.5025], ["Si", 0.0, 0.1667, 0.5025], ["C", 0.1667, 0.6667, 0.4884], ["C", 0.3333, 0.0, 0.4884], ["C", 0.1667, 0.1667, 0.4884], ["C", 0.3333, 0.5, 0.4884], ["C", 0.5, 0.8333, 0.4884], ["C", 0.5, 0.3333, 0.4884], ["C", 0.6667, 0.6667, 0.4884], ["C", 0.8333, 0.0, 0.4884], ["C", 0.6667, 0.1667, 0.4884], ["C", 0.8333, 0.5, 0.4884], ["C", 0.0, 0.8333, 0.4884], ["C", 0.0, 0.3333, 0.4884], ["Si", 0.1667, 0.6667, 0.4459], ["Si", 0.3333, 0.0, 0.4459], ["Si", 0.1667, 0.1667, 0.4459], ["Si", 0.3333, 0.5, 0.4459], ["Si", 0.5, 0.8333, 0.4459], ["Si", 0.5, 0.3333, 0.4459], ["Si", 0.6667, 0.6667, 0.4459], ["Si", 0.8333, 0.0, 0.4459], ["Si", 0.6667, 0.1667, 0.4459], ["Si", 0.8333, 0.5, 0.4459], ["Si", 0.0, 0.8333, 0.4459], ["Si", 0.0, 0.3333, 0.4459], ["C", 1.0, 0.5, 0.4319], ["C", 0.1667, 0.8333, 0.4319], ["C", 0.0, 0.0, 0.4319], ["C", 0.1667, 0.3333, 0.4319], ["C", 0.3333, 0.6667, 0.4319], ["C", 0.3333, 0.1667, 0.4319], ["C", 0.5, 0.5, 0.4319], ["C", 0.6667, 0.8333, 0.4319], ["C", 0.5, 1.0, 0.4319], ["C", 0.6667, 0.3333, 0.4319], ["C", 0.8333, 0.6667, 0.4319], ["C", 0.8333, 0.1667, 0.4319], ["Si", 1.0, 0.5, 0.3894], ["Si", 0.1667, 0.8333, 0.3894], ["Si", 0.0, 0.0, 0.3894], ["Si", 0.1667, 0.3333, 0.3894], ["Si", 0.3333, 0.6667, 0.3894], ["Si", 0.3333, 0.1667, 0.3894], ["Si", 0.5, 0.5, 0.3894], ["Si", 0.6667, 0.8333, 0.3894], ["Si", 0.5, 1.0, 0.3894], ["Si", 0.6667, 0.3333, 0.3894], ["Si", 0.8333, 0.6667, 0.3894], ["Si", 0.8333, 0.1667, 0.3894], ["C", 0.1667, 0.6667, 0.3752], ["C", 0.3333, 0.0, 0.3752], ["C", 0.1667, 0.1667, 0.3752], ["C", 0.3333, 0.5, 0.3752], ["C", 0.5, 0.8333, 0.3752], ["C", 0.5, 0.3333, 0.3752], ["C", 0.6667, 0.6667, 0.3752], ["C", 0.8333, 0.0, 0.3752], ["C", 0.6667, 0.1667, 0.3752], ["C", 0.8333, 0.5, 0.3752], ["C", 0.0, 0.8333, 0.3752], ["C", 0.0, 0.3333, 0.3752], ["H", 0.1667, 0.6667, 0.3512], ["H", 0.3333, 0.0, 0.3512], ["H", 0.1667, 0.1667, 0.3512], ["H", 0.3333, 0.5, 0.3512], ["H", 0.5, 0.8333, 0.3512], ["H", 0.5, 0.3333, 0.3512], ["H", 0.6667, 0.6667, 0.3512], ["H", 0.8333, 0.0, 0.3512], ["H", 0.6667, 0.1667, 0.3512], ["H", 0.8333, 0.5, 0.3512], ["H", 0.0, 0.8333, 0.3512], ["H", 0.0, 0.3333, 0.3512], ["Si", 0.0028, 0.5076, 0.9984], ["Si", 0.1655, 0.8353, 0.9996], ["Si", 0.0011, 0.9997, 0.0023], ["Si", 0.162, 0.3312, 0.9997], ["Si", 0.3351, 0.667, 0.9991], ["Si", 0.3332, 0.1674, 0.9989], ["Si", 0.4978, 0.4983, 0.0004], ["Si", 0.6662, 0.834, 0.0013], ["Si", 0.5017, 0.9988, 0.9995], ["Si", 0.6646, 0.3328, 0.0003], ["Si", 0.8285, 0.6652, 0.999], ["Si", 0.8328, 0.1696, 0.0011], ["C", 0.1682, 0.6696, 0.0134], ["C", 0.3339, 0.0003, 0.013], ["C", 0.1669, 0.1676, 0.0142], ["C", 0.3299, 0.4976, 0.0135], ["C", 0.5003, 0.8334, 0.0144], ["C", 0.4993, 0.3321, 0.0143], ["C", 0.6651, 0.6668, 0.0144], ["C", 0.8341, 0.0026, 0.0144], ["C", 0.666, 0.1675, 0.0144], ["C", 0.8329, 0.5006, 0.0128], ["C", 0.9973, 0.8308, 0.0144], ["C", 0.9992, 0.3379, 0.0135], ["Si", 0.1669, 0.6671, 0.056], ["Si", 0.3336, 0.9998, 0.0559], ["Si", 0.1673, 0.1672, 0.0565], ["Si", 0.3323, 0.4992, 0.0561], ["Si", 0.4998, 0.8332, 0.0565], ["Si", 0.4997, 0.3326, 0.0564], ["Si", 0.6665, 0.6666, 0.0566], ["Si", 0.8333, 0.0005, 0.0568], ["Si", 0.6662, 0.1667, 0.0567], ["Si", 0.8333, 0.5003, 0.056], ["Si", 0.9992, 0.8321, 0.0566], ["Si", 0.0001, 0.3348, 0.0563], ["C", 0.1667, 0.5, 0.0706], ["C", 0.3333, 0.8333, 0.0706], ["C", 0.1667, 1.0, 0.0706], ["C", 0.3333, 0.3333, 0.0706], ["C", 0.5, 0.6667, 0.0706], ["C", 0.5, 0.1667, 0.0706], ["C", 0.6667, 0.5, 0.0706], ["C", 0.8333, 0.8333, 0.0706], ["C", 0.6667, 1.0, 0.0706], ["C", 0.8333, 0.3333, 0.0706], ["C", 0.0, 0.6667, 0.0706], ["C", 0.0, 0.1667, 0.0706], ["Si", 0.1667, 0.5, 0.1131], ["Si", 0.3333, 0.8333, 0.1131], ["Si", 0.1667, 1.0, 0.1131], ["Si", 0.3333, 0.3333, 0.1131], ["Si", 0.5, 0.6667, 0.1131], ["Si", 0.5, 0.1667, 0.1131], ["Si", 0.6667, 0.5, 0.1131], ["Si", 0.8333, 0.8333, 0.1131], ["Si", 0.6667, 1.0, 0.1131], ["Si", 0.8333, 0.3333, 0.1131], ["Si", 0.0, 0.6667, 0.1131], ["Si", 0.0, 0.1667, 0.1131], ["C", 0.1667, 0.6667, 0.1273], ["C", 0.3333, 0.0, 0.1273], ["C", 0.1667, 0.1667, 0.1273], ["C", 0.3333, 0.5, 0.1273], ["C", 0.5, 0.8333, 0.1273], ["C", 0.5, 0.3333, 0.1273], ["C", 0.6667, 0.6667, 0.1273], ["C", 0.8333, 0.0, 0.1273], ["C", 0.6667, 0.1667, 0.1273], ["C", 0.8333, 0.5, 0.1273], ["C", 0.0, 0.8333, 0.1273], ["C", 0.0, 0.3333, 0.1273], ["Si", 0.1667, 0.6667, 0.1697], ["Si", 0.3333, 0.0, 0.1697], ["Si", 0.1667, 0.1667, 0.1697], ["Si", 0.3333, 0.5, 0.1697], ["Si", 0.5, 0.8333, 0.1697], ["Si", 0.5, 0.3333, 0.1697], ["Si", 0.6667, 0.6667, 0.1697], ["Si", 0.8333, 0.0, 0.1697], ["Si", 0.6667, 0.1667, 0.1697], ["Si", 0.8333, 0.5, 0.1697], ["Si", 0.0, 0.8333, 0.1697], ["Si", 0.0, 0.3333, 0.1697], ["C", 1.0, 0.5, 0.1837], ["C", 0.1667, 0.8333, 0.1837], ["C", 0.0, 0.0, 0.1837], ["C", 0.1667, 0.3333, 0.1837], ["C", 0.3333, 0.6667, 0.1837], ["C", 0.3333, 0.1667, 0.1837], ["C", 0.5, 0.5, 0.1837], ["C", 0.6667, 0.8333, 0.1837], ["C", 0.5, 1.0, 0.1837], ["C", 0.6667, 0.3333, 0.1837], ["C", 0.8333, 0.6667, 0.1837], ["C", 0.8333, 0.1667, 0.1837], ["Si", 1.0, 0.5, 0.2263], ["Si", 0.1667, 0.8333, 0.2263], ["Si", 0.0, 0.0, 0.2263], ["Si", 0.1667, 0.3333, 0.2263], ["Si", 0.3333, 0.6667, 0.2263], ["Si", 0.3333, 0.1667, 0.2263], ["Si", 0.5, 0.5, 0.2263], ["Si", 0.6667, 0.8333, 0.2263], ["Si", 0.5, 1.0, 0.2263], ["Si", 0.6667, 0.3333, 0.2263], ["Si", 0.8333, 0.6667, 0.2263], ["Si", 0.8333, 0.1667, 0.2263], ["C", 0.1667, 0.6667, 0.2404], ["C", 0.3333, 0.0, 0.2404], ["C", 0.1667, 0.1667, 0.2404], ["C", 0.3333, 0.5, 0.2404], ["C", 0.5, 0.8333, 0.2404], ["C", 0.5, 0.3333, 0.2404], ["C", 0.6667, 0.6667, 0.2404], ["C", 0.8333, 0.0, 0.2404], ["C", 0.6667, 0.1667, 0.2404], ["C", 0.8333, 0.5, 0.2404], ["C", 0.0, 0.8333, 0.2404], ["C", 0.0, 0.3333, 0.2404], ["H", 0.1667, 0.6667, 0.2645], ["H", 0.3333, 0.0, 0.2645], ["H", 0.1667, 0.1667, 0.2645], ["H", 0.3333, 0.5, 0.2645], ["H", 0.5, 0.8333, 0.2645], ["H", 0.5, 0.3333, 0.2645], ["H", 0.6667, 0.6667, 0.2645], ["H", 0.8333, 0.0, 0.2645], ["H", 0.6667, 0.1667, 0.2645], ["H", 0.8333, 0.5, 0.2645], ["H", 0.0, 0.8333, 0.2645], ["H", 0.0, 0.3333, 0.2645], ["O", 0.9991, 0.0304, 0.8476], ["O", 0.146, 0.4694, 0.7712], ["Y", 0.3441, 0.2442, 0.756], ["O", 0.3468, 0.6735, 0.9633], ["Y", 0.6854, 0.4689, 0.7354], ["O", 0.3423, 0.1261, 0.8081], ["O", 0.6632, 0.3273, 0.9624], ["O", 0.913, 0.9809, 0.7274], ["O", 0.4976, 0.9946, 0.7742], ["O", 0.4524, 0.5512, 0.9109], ["O", 0.129, 0.3081, 0.9628], ["Y", 0.9766, 0.2189, 0.7544], ["O", 0.1123, 0.2713, 0.8148], ["N", 0.6337, 0.7055, 0.8322], ["Y", 0.2704, 0.8977, 0.7983], ["O", 0.0175, 0.3857, 0.7183], ["O", 0.8524, 0.6719, 0.6521], ["O", 0.923, 0.0193, 0.7886], ["O", 0.4998, 0.5042, 0.6537], ["Nb", 0.2516, 0.477, 0.8061], ["O", 0.9982, 0.99, 0.9651], ["O", 0.3158, 0.1084, 0.7071], ["Nb", 0.5737, 0.9521, 0.7411], ["O", 0.3603, 0.6931, 0.8118], ["O", 0.4773, 0.9794, 0.8378], ["O", 0.3429, 0.1662, 0.6524], ["Nb", 0.0056, 0.6931, 0.6765], ["O", 0.561, 0.2606, 0.8511], ["O", 0.5646, 0.2953, 0.7649], ["Nb", 0.5905, 0.5192, 0.842], ["N", 0.9711, 0.531, 0.8321], ["Nb", 0.4808, 0.0962, 0.8751], ["Y", 0.4861, 0.7885, 0.9278], ["Nb", 0.9006, 0.6013, 0.8009], ["O", 0.6962, 0.4804, 0.8118], ["O", 0.2862, 0.0342, 0.8786], ["Nb", 0.0006, 0.4594, 0.8677], ["O", 0.9044, 0.2585, 0.8572], ["Y", 0.6015, 0.4673, 0.9282], ["Y", 0.83, 0.8307, 0.8677], ["O", 0.8075, 0.6861, 0.7631], ["Y", 0.2325, 0.171, 0.8446], ["O", 0.7279, 0.9689, 0.846], ["O", 0.5352, 0.2337, 0.9107], ["Nb", 0.0638, 0.686, 0.9306], ["O", 0.3266, 0.1658, 0.9626], ["O", 0.5679, 0.017, 0.9014], ["Y", 0.1023, 0.0936, 0.6904], ["Nb", 0.8419, 0.8366, 0.941], ["Nb", 0.6442, 0.1648, 0.9366], ["O", 0.3799, 0.4376, 0.7891], ["O", 0.8292, 0.1793, 0.9636], ["Nb", 0.2875, 0.443, 0.8885], ["O", 0.681, 0.8419, 0.964], ["O", 0.8359, 0.1719, 0.653], ["O", 0.2227, 0.989, 0.7576], ["Y", 0.1838, 0.0674, 0.9266], ["O", 0.7143, 0.8043, 0.9085], ["O", 0.5079, 0.7661, 0.7103], ["Nb", 0.83, 0.8705, 0.7608], ["O", 0.1692, 0.6951, 0.7037], ["O", 0.9507, 0.5602, 0.8973], ["O", 0.1514, 0.8363, 0.9626], ["O", 0.0334, 0.7957, 0.8077], ["O", 0.6502, 0.309, 0.6519], ["O", 0.6325, 0.2675, 0.7063], ["Nb", 0.4824, 0.1517, 0.6799], ["O", 0.9934, 0.9883, 0.6515], ["O", 0.8938, 0.5474, 0.707], ["O", 0.9577, 0.0822, 0.9168], ["O", 0.1803, 0.3242, 0.6568], ["Nb", 0.4894, 0.8379, 0.673], ["O", 0.6411, 0.8371, 0.7627], ["O", 0.446, 0.742, 0.874], ["O", 0.3411, 0.6686, 0.6533], ["Nb", 0.0679, 0.5581, 0.74], ["O", 0.0139, 0.5313, 0.961], ["Nb", 0.5193, 0.8096, 0.839], ["O", 0.1613, 0.8197, 0.6504], ["O", 0.5021, 0.4937, 0.9647], ["O", 0.6491, 0.8443, 0.6529], ["N", 0.8167, 0.6665, 0.9592], ["O", 0.1876, 0.4926, 0.8527], ["Y", 0.8426, 0.3252, 0.6833], ["O", 0.4742, 0.4275, 0.7217], ["O", 0.1114, 0.4323, 0.907], ["O", 0.383, 0.4195, 0.8486], ["Y", 0.3612, 0.4786, 0.6891], ["O", 0.995, 0.516, 0.6532], ["N", 0.4441, 0.9616, 0.7081], ["Y", 0.6006, 0.2076, 0.8037], ["O", 0.1648, 0.245, 0.7302], ["O", 0.8132, 0.188, 0.7981], ["Nb", 0.9881, 0.2552, 0.9309], ["O", 0.6994, 0.5681, 0.8763], ["O", 0.2355, 0.7464, 0.9143], ["Nb", 0.8974, 0.1267, 0.828], ["O", 0.0655, 0.8622, 0.7029], ["N", 0.5267, 0.0076, 0.9608], ["O", 0.83, 0.2665, 0.9134], ["N", 0.9105, 0.5043, 0.7655], ["O", 0.9939, 0.8356, 0.9127], ["N", 0.2311, 0.2562, 0.8955], ["Nb", 0.2441, 0.8979, 0.7235], ["O", 0.2196, 0.7523, 0.7566], ["O", 0.7471, 0.1092, 0.7323], ["N", 0.4963, 0.0072, 0.6532]]}, "definitions": "The barrier for holes is the channel's valence edge less the insulator's, and that for electrons is the insulator's conduction edge less the channel's. By our own rule, the glass's valence edge passes over one filled level for every 20 anions, which in oxides usually puts it 0.2 to 0.7 eV under the highest, and with nitrogen can put it further. Its conduction edge passes over up to as many empty levels that are spread over fewer than ten atoms.", "run_times": ["r²SCAN and HSE06 on the channel's crystal (8 atoms): 8 s on 16 vCPUs (Intel Xeon).", "melt, quench and vibrations of the glass with PET-MAD, 6 runs (105 atoms): 1,678 to 1,770 s each on 4 vCPUs (AMD EPYC).", "r²SCAN relaxation of the glass in the DFT code, 6 runs (105 atoms): 185 to 627 s each on 16 vCPUs (AMD EPYC, Intel Xeon).", "levels of the glass in the DFT code, once with HSE06 and twice with dielectric-dependent PBE0, 6 runs (105 atoms): 272 to 821 s each on 16 vCPUs (AMD EPYC, Intel Xeon).", "melt and quench of the insulator on the channel with PET-MAD, 10 runs (275 atoms): 678 to 1,442 s each on 16 vCPUs (AMD EPYC, Intel Xeon).", "r²SCAN relaxation of the stack in the DFT code, 10 runs (371 atoms): 176 to 492 s each on 16 vCPUs (AMD EPYC, Intel Xeon)."]}